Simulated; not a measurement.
{"formula": "MgAlO(AsO4)", "space_group": "C2/c", "property": "refractive index and optical absorption", "method": {"name": "r²SCAN by independent particles, moved to HSE06's gap, without excitons, local fields, phonons or spin–orbit coupling", "program": "dft", "known_error": "In our tests on 54 crystals with direct gaps over 1.2 eV, it missed the refractive index measured below the gap by 3% on average, while Abbe numbers were about a quarter too high, and absorption near the edge was often only half the measured."}, "notes": ["The remaining notes are on the crystal's structure and ground state.", "The gap in r²SCAN is typically 20 to 30% too narrow, by our tests."], "structure": {"cell": {"a": 7.261, "b": 8.125, "c": 6.844, "beta": 117.35}, "sites": [["Mg", "4e", 0, 0.298, 0.25], ["Al", "4a", 0, 0, 0], ["As", "4e", 0, 0.6388, 0.25], ["O", "4e", 0, 0.0611, 0.25], ["O", "8f", 0.0101, 0.2426, 0.5528], ["O", "8f", 0.1939, 0.4988, 0.3536]], "relaxed_in": "r²SCAN", "starting_structure": "a calculated one from the Alexandria database"}, "values": {"refractive_index_at_long_wavelengths": 1.71, "electronic_permittivity": 2.92, "refractive_index_at_589_nm": 1.73, "refractive_index_at_589_nm_by_polarisation": {"nearly perpendicular to the bc plane": 1.69, "at 5° from c": 1.74, "along b": 1.75}, "birefringence_at_long_wavelengths": 0.056, "birefringence_at_589_nm": 0.057, "abbe_number": 53, "onset_of_direct_absorption_at_1_per_μm_eV": 4.78, "onset_above_band_gap_eV": 0.27, "onset_of_direct_absorption_at_10_per_μm_eV": 6.36, "direct_absorption_at_589_nm_per_μm": 0, "efficiency_of_an_ideal_solar_cell_0.5_μm_thick_by_direct_absorption_percent": 0.0}, "ground_state": {"method": "r²SCAN", "program": "dft", "energy_above_hull_meV_per_atom": 54, "magnetic_order": "none"}, "notes_on_the_results": {"notes": ["Every transition is moved up by 1.19 eV, which makes the least direct gap 4.70 eV, as in HSE06. The band gap in HSE06 is 4.51 eV, and without phonons nothing is absorbed between the two.", "The transition across r²SCAN's least direct gap, at Γ, is weak: its Kane energy 2|p|²/m is 0.88 eV, as a mean over polarisations. The first transition at that point whose mean Kane energy is 1 eV or more lies 1.00 eV higher.", "Some polarisation reaches 1 per μm at 4.71 eV, and at 5.76 eV all of them do, a spread of 1.06 eV. The first polarisation lies nearly perpendicular to the bc plane and the last at 8° from c, 86° apart.", "Up to 12 eV, the mean ε₂, smoothed by 0.1 eV, has peaks of 2.0 at 8.4 eV and 2.8 at 10.5 eV.", "The onsets share the error of HSE06's gap. In our tests on crystals other than halides to which it gave 4 to 6 eV, HSE06 missed 14 measured band gaps by 0.4 eV on average, nearly always too narrow, and 28 edges of absorption by as much, either way."]}, "run_times": {"this_property": ["HSE06 single point with band energies (16 atoms, 45 k-points, bands at 7 k-points): 16 s on 16 vCPUs (AMD EPYC).", "r²SCAN single point with independent-particle optics (16 atoms, 100 k-points, 101 bands, k·p interpolation between the k-points): 55 s on 4 vCPUs (AMD EPYC).", "r²SCAN single point with independent-particle optics (16 atoms, 100 k-points, 1 k-point for the optics, 26 empty bands): 16 s on 4 vCPUs (AMD EPYC).", "Together these used 9.0 vCPU-minutes."]}}